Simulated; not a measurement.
{"material": "amorphous SiO₂/largely crystalline HfO₂ with an oxide layer of 75% Sr and 25% Sc", "family": "dipole layers between amorphous silica and largely crystalline hafnia", "design": {"dopant": "Sc", "codopant": "Sr", "share": 75}, "added_cations_1e14_per_cm2": {"Sc": 1.81, "Sr": 5.44}, "method": "Learned potentials made this structure. NEP89 quenched the two films, and PET-MAD relaxed them, and then, with every mass set to 25 u, melted the middle of the stack at 5000 K, held it at 3200 K for 4.5 ps, cooled it to 1400 K in 9 ps and then to 100 K, and relaxed it. r²SCAN at 500 eV (PAW, Γ point, dipole correction) then relaxed it for up to 12 steps, towards 0.12 eV/Å. Atoms tagged 0 stayed where the potentials put them, and those tagged 2 moved as one body. The undoped stacks' and crystalline oxides' values were calculated beforehand in the DFT code, with the same PAW files. A threshold shift is the vacuum step of a blank, which is the same stack with a layer of HfO₂, less this stack's.", "check_against_measurements": "This method missed its check: for six elements, differences between mean shifts were 0.32 V off, where 0.25 was allowed and predicting no change gives 0.44. That supports a large change's direction, and not its size. The other quantities are unchecked. Measured with Sc alone, in other stacks: −0.05 V for a whole film of its oxide, with fixed charge taken out (Adachi et al., ECS Transactions 11(4), 157, 2007). Measured with Sr alone, in other stacks: the most negative of five caps of unknown dose (Kirsch et al., Applied Physics Letters, 2008), whose shifts were 0.25 to 0.6 V in size (Sivasubramani et al., VLSI Symposium 2007).", "limits": "There is no silicon channel, gate metal or fixed charge, and the layer was put at the interface by hand. The potentials have no explicit long-range electrostatics. PET-MAD's energies favour large dipoles more than r²SCAN's do, so it probably exaggerates differences between layers. The slab's free faces can set its gap. The melt's height is fixed by an assumed volume for each oxide, which the added thickness mostly repeats.", "note": "This is one small glass. Its step scatters from glass to glass by 0.6 to 1.2 V, depending on the layer, so only the mean of many is a prediction. A state's shares are as the DFT code divides it among the atoms, and another division would give other shares.", "zero_of_the_shifts": "The blank only adds HfO₂ to HfO₂, which should shift nothing, yet its vacuum step lies 0.26 ± 0.05 V from that of the stack with no layer, for an unknown cause. So the zero of these shifts is unsure by about that much, and those from the blank were mostly more negative than the measured ones.", "threshold_shift_of_all_cells_V": {"mean": -0.955, "standard_error": 0.077, "cells": 127, "mean_from_the_stack_with_no_layer": -0.691}, "r2SCAN": {"vacuum_step_hafnia_less_silica_eV": -0.266, "slab_gap_eV": 4.105, "highest_filled_state_shares": {"O": 0.95, "Si": 0.0, "Hf": 0.03, "Sr": 0.01, "Sc": 0.01}, "lowest_empty_state_shares": {"O": 0.62, "Si": 0.13, "Hf": 0.06, "Sr": 0.18, "Sc": 0.01}, "threshold_shift_V": -0.508, "largest_force_left_eV_per_angstrom": 0.066, "dopants": {"Sc": {"effective_coordination_number": 4.84, "oxygen_bond_angstrom": 2.091, "share_of_its_oxygens_on_Si": 0.3, "share_of_its_oxygens_on_Hf": 0.6}, "Sr": {"effective_coordination_number": 4.77, "oxygen_bond_angstrom": 2.517, "share_of_its_oxygens_on_Si": 0.68, "share_of_its_oxygens_on_Hf": 0.27}}, "Si_O_Si_bridges": 42, "oxygens_on_one_Si": 12, "O_O_bonds": 0}, "structure_from_the_learned_potentials": {"cell_angstrom": [10.5, 10.5, 29.0], "elements": "O O O O O O Si O O O O Si O Si O O O O O O Si Si O O O Si O O Si Si O O Si O O O Si Si O O O Si O Si O Si O O O O O Si Si Si O O Si Si O Si O Si O Si O O O Si O O O Si O O O Hf O O O Hf Hf Hf O O O Hf Hf O O O O O O O O O O O Hf O O Hf O Hf O Hf O O Hf Hf O O Hf O O Hf Hf Hf O O O O O Hf Hf Hf O O O O O O Hf O O O Hf Hf O O Hf Hf O O O Sr O O Sr O O O Sr Sr O O Sr Sr Sc O Sc", "tags": "10001101011011010100010001101011110100110100101110011000110110110010001012112222121121221212222111111221211221212112211222212111121221121112221211111111111111111", "positions_angstrom": [[0.851, 4.328, 9.954], [0.661, 9.747, 8.172], [6.392, 0.08, 5.907], [7.056, 6.276, 7.796], [7.635, 1.719, 11.812], [6.721, 4.826, 10.059], [3.548, 4.322, 8.418], [0.402, 2.047, 16.097], [1.014, 5.761, 5.549], [10.045, 0.816, 11.418], [3.45, 6.842, 13.76], [2.032, 4.522, 5.848], [3.502, 7.4, 11.229], [6.65, 9.79, 9.907], [0.21, 8.219, 6.054], [8.777, 2.341, 9.52], [8.786, 9.761, 6.896], [3.481, 5.6, 9.397], [6.623, 9.384, 8.321], [3.448, 2.837, 9.066], [7.683, 5.137, 8.727], [3.831, 6.237, 12.338], [4.848, 4.446, 7.449], [6.923, 8.059, 5.971], [3.56, 4.6, 5.196], [0.083, 5.711, 9.442], [5.319, 5.631, 12.152], [0.083, 6.417, 7.96], [1.903, 9.57, 9.191], [8.781, 2.547, 7.921], [6.851, 8.543, 10.971], [0.391, 4.292, 12.6], [1.871, 2.451, 16.693], [2.965, 2.485, 15.547], [0.452, 0.403, 5.793], [2.196, 2.557, 11.651], [10.4, 6.648, 6.35], [6.131, 1.59, 6.474], [1.084, 6.735, 10.299], [9.521, 8.543, 11.669], [1.228, 3.154, 5.399], [1.511, 3.996, 11.49], [7.602, 1.926, 7.033], [0.953, 1.858, 6.36], [2.674, 8.165, 8.866], [5.069, 4.354, 5.842], [8.986, 5.676, 9.691], [5.506, 0.252, 10.403], [6.014, 2.029, 13.795], [2.431, 1.623, 6.969], [10.278, 2.245, 7.414], [8.66, 1.228, 10.68], [7.451, 2.543, 13.219], [3.51, 1.493, 8.161], [5.62, 2.829, 5.522], [5.017, 1.381, 7.628], [7.948, 8.153, 12.114], [6.851, 5.294, 11.678], [8.871, 6.285, 5.864], [2.689, 6.94, 9.911], [1.326, 9.568, 10.714], [7.275, 6.494, 6.205], [7.854, 6.503, 12.086], [0.108, 9.8, 11.799], [2.263, 4.556, 7.46], [8.531, 4.134, 7.789], [8.162, 10.421, 9.942], [10.399, 9.663, 6.726], [6.222, 5.468, 5.45], [3.064, 0.186, 8.971], [8.712, 2.345, 14.197], [7.186, 9.444, 6.786], [9.249, 6.414, 18.118], [4.019, 10.176, 23.792], [7.616, 9.134, 19.814], [9.226, 7.865, 19.631], [9.255, 2.53, 21.79], [7.515, 7.736, 23.746], [7.521, 10.179, 23.795], [5.766, 3.778, 23.374], [5.615, 2.614, 19.577], [7.518, 1.119, 22.269], [0.568, 1.324, 20.123], [7.434, 1.351, 20.046], [4.017, 2.484, 23.742], [0.48, 10.438, 18.6], [4.021, 6.364, 22.268], [9.268, 10.5, 21.981], [2.198, 6.452, 18.248], [4.016, 4.927, 23.8], [9.423, 9.269, 17.941], [2.261, 2.524, 21.789], [0.522, 4.923, 23.804], [9.263, 7.778, 21.789], [5.77, 0.001, 21.977], [5.548, 3.958, 17.994], [7.527, 3.983, 16.336], [2.734, 5.083, 11.937], [2.282, 2.659, 19.695], [7.574, 6.629, 20.168], [9.466, 3.896, 17.977], [5.771, 9.029, 23.367], [5.764, 2.527, 21.786], [4.154, 5.457, 18.332], [7.516, 4.928, 23.804], [9.252, 2.724, 19.693], [9.309, 1.32, 18.25], [0.511, 2.481, 23.745], [9.265, 3.778, 23.379], [5.925, 7.924, 19.612], [5.77, 5.248, 21.984], [3.93, 1.393, 20.124], [7.518, 6.367, 22.274], [4.074, 9.042, 19.574], [5.605, 1.201, 18.078], [2.272, 9.026, 23.367], [0.522, 6.361, 22.272], [7.493, 0.081, 18.313], [1.064, 7.439, 15.303], [2.277, 7.773, 21.782], [7.511, 2.485, 23.747], [4.025, 7.734, 23.74], [9.27, 5.251, 21.992], [2.275, 7.938, 19.656], [4.018, 1.115, 22.267], [0.469, 5.266, 18.516], [0.546, 3.883, 19.981], [0.483, 9.078, 20.028], [0.472, 6.576, 20.121], [0.527, 7.732, 23.739], [3.924, 5.752, 16.371], [2.27, 5.246, 21.982], [9.269, 9.03, 23.372], [5.988, 9.216, 17.904], [7.484, 3.811, 19.651], [0.52, 10.173, 23.798], [7.534, 5.012, 18.047], [4.089, 10.167, 17.906], [3.822, 3.912, 19.724], [2.266, 10.498, 21.978], [0.517, 1.113, 22.272], [2.268, 3.777, 23.374], [4.069, 6.634, 20.086], [5.771, 7.776, 21.782], [7.25, 4.067, 12.643], [6.1, 10.139, 14.872], [1.855, 3.771, 17.719], [5.96, 6.465, 18.188], [0.812, 6.665, 13.064], [2.074, 9.283, 18.057], [2.239, 1.33, 17.928], [3.988, 9.293, 16.117], [4.586, 2.038, 11.477], [5.112, 3.72, 15.552], [0.536, 9.883, 13.332], [7.737, 8.744, 13.602], [0.686, 2.007, 13.602], [9.735, 9.034, 15.352], [8.817, 2.392, 16.294], [7.827, 0.536, 16.302], [2.974, 7.419, 15.694]]}, "structure_after_r2SCAN": {"cell_angstrom": [10.5, 10.5, 29.0], "elements": "O O O O O O Si O O O O Si O Si O O O O O O Si Si O O O Si O O Si Si O O Si O O O Si Si O O O Si O Si O Si O O O O O Si Si Si O O Si Si O Si O Si O Si O O O Si O O O Si O O O Hf O O O Hf Hf Hf O O O Hf Hf O O O O O O O O O O O Hf O O Hf O Hf O Hf O O Hf Hf O O Hf O O Hf Hf Hf O O O O O Hf Hf Hf O O O O O O Hf O O O Hf Hf O O Hf Hf O O O Sr O O Sr O O O Sr Sr O O Sr Sr Sc O Sc", "tags": "10001101011011010100010001101011110100110100101110011000110110110010001012112222121121221212222111111221211221212112211222212111121221121112221211111111111111111", "positions_angstrom": [[0.818, 4.279, 9.862], [0.661, 9.747, 8.172], [6.392, 0.08, 5.907], [7.056, 6.276, 7.796], [7.476, 1.687, 11.644], [6.698, 4.791, 10.03], [3.548, 4.322, 8.418], [0.141, 1.805, 15.878], [1.014, 5.761, 5.549], [9.946, 0.717, 11.405], [3.201, 6.719, 13.698], [2.032, 4.522, 5.848], [3.433, 7.373, 11.225], [6.614, 9.639, 9.916], [0.21, 8.219, 6.054], [8.77, 2.251, 9.491], [8.786, 9.761, 6.896], [3.489, 5.617, 9.362], [6.623, 9.384, 8.321], [3.448, 2.837, 9.066], [7.683, 5.137, 8.727], [3.704, 6.168, 12.302], [4.848, 4.446, 7.449], [6.923, 8.059, 5.971], [3.56, 4.6, 5.196], [0.068, 5.681, 9.416], [5.236, 5.664, 12.126], [0.083, 6.417, 7.96], [1.9, 9.561, 9.184], [8.781, 2.547, 7.921], [6.847, 8.283, 10.808], [0.314, 4.175, 12.476], [1.628, 2.181, 16.418], [2.671, 2.252, 15.222], [0.452, 0.403, 5.793], [2.092, 2.437, 11.527], [10.4, 6.648, 6.35], [6.131, 1.59, 6.474], [1.065, 6.688, 10.279], [9.475, 8.413, 11.605], [1.228, 3.154, 5.399], [1.457, 3.897, 11.391], [7.602, 1.926, 7.033], [0.953, 1.858, 6.36], [2.655, 8.156, 8.849], [5.069, 4.354, 5.842], [8.975, 5.678, 9.681], [5.432, 0.008, 10.47], [5.827, 1.809, 13.62], [2.431, 1.623, 6.969], [10.278, 2.245, 7.414], [8.585, 1.143, 10.638], [7.256, 2.393, 13.094], [3.51, 1.493, 8.161], [5.62, 2.829, 5.522], [5.017, 1.381, 7.628], [7.895, 7.988, 12.015], [6.737, 5.212, 11.664], [8.871, 6.285, 5.864], [2.663, 6.928, 9.889], [1.282, 9.534, 10.684], [7.275, 6.494, 6.205], [7.833, 6.339, 12.091], [0.034, 9.699, 11.746], [2.263, 4.556, 7.46], [8.531, 4.134, 7.789], [8.109, 10.296, 9.974], [10.399, 9.663, 6.726], [6.222, 5.468, 5.45], [3.064, 0.186, 8.971], [8.545, 2.16, 14.011], [7.186, 9.444, 6.786], [8.959, 6.1, 17.797], [3.715, 9.792, 23.462], [7.318, 8.773, 19.525], [8.922, 7.521, 19.318], [8.951, 2.145, 21.461], [7.211, 7.352, 23.417], [7.217, 9.794, 23.465], [5.462, 3.393, 23.045], [5.332, 2.28, 19.256], [7.214, 0.734, 21.94], [0.288, 0.982, 19.812], [7.137, 0.992, 19.731], [3.712, 2.099, 23.412], [0.181, 10.102, 18.324], [3.717, 5.979, 21.939], [8.964, 10.115, 21.651], [1.89, 6.195, 17.887], [3.711, 4.542, 23.47], [9.103, 8.968, 17.673], [1.957, 2.139, 21.459], [0.217, 4.539, 23.474], [8.959, 7.393, 21.459], [5.466, -0.384, 21.647], [5.248, 3.644, 17.691], [7.239, 3.73, 16.052], [2.702, 4.955, 11.819], [2.0, 2.33, 19.394], [7.278, 6.247, 19.82], [9.174, 3.594, 17.681], [5.466, 8.644, 23.037], [5.46, 2.142, 21.456], [3.843, 5.106, 18.037], [7.212, 4.544, 23.474], [8.974, 2.409, 19.388], [9.03, 1.014, 17.961], [0.207, 2.097, 23.415], [8.961, 3.394, 23.049], [5.62, 7.589, 19.299], [5.466, 4.863, 21.655], [3.636, 0.999, 19.767], [7.214, 5.982, 21.944], [3.785, 8.686, 19.295], [5.337, 0.909, 17.74], [1.968, 8.641, 23.037], [0.218, 5.976, 21.942], [7.22, -0.255, 18.027], [0.75, 7.245, 15.17], [1.973, 7.388, 21.452], [7.206, 2.1, 23.417], [3.721, 7.35, 23.41], [8.965, 4.866, 21.662], [1.98, 7.612, 19.353], [3.714, 0.73, 21.937], [0.18, 4.958, 18.19], [0.265, 3.548, 19.652], [0.171, 8.732, 19.73], [0.182, 6.22, 19.794], [0.222, 7.347, 23.409], [3.627, 5.463, 16.108], [1.966, 4.861, 21.652], [8.965, 8.645, 23.042], [5.693, 8.917, 17.633], [7.188, 3.454, 19.329], [0.215, 9.788, 23.468], [7.232, 4.729, 17.777], [3.803, 9.916, 17.698], [3.55, 3.548, 19.456], [1.962, 10.113, 21.648], [0.213, 0.729, 21.942], [1.963, 3.392, 23.045], [3.739, 6.274, 19.767], [5.467, 7.391, 21.452], [6.998, 3.946, 12.627], [5.792, 9.872, 14.684], [1.634, 3.507, 17.43], [5.641, 6.152, 17.869], [0.614, 6.514, 12.968], [1.79, 9.0, 17.794], [1.996, 1.049, 17.617], [3.685, 9.076, 15.906], [4.418, 1.79, 11.454], [4.839, 3.514, 15.248], [0.471, 9.774, 13.267], [7.594, 8.641, 13.448], [0.564, 1.884, 13.46], [9.495, 8.951, 15.129], [8.556, 2.139, 16.073], [7.569, 0.244, 16.031], [2.63, 7.211, 15.644]]}, "run_times": ["melt and quench of 2 cells with the learned potential PET-MAD, 64 runs (161 atoms): 1,983 to 5,101 s each on 4 vCPUs (AMD EPYC, Intel Xeon).", "r²SCAN relaxation, 127 runs (161 atoms): 94 to 748 s each on 16 vCPUs (AMD EPYC, Intel Xeon).", "HSE06 single point, 4 runs (161 atoms): 388 to 964 s each on 16 vCPUs (AMD EPYC, Intel Xeon)."]}